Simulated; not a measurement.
{"formula": "C16H8F6O6S2", "space_group": "P-1", "property": "spin–orbit splittings at the band edges", "method": {"name": "r²SCAN with spin–orbit coupling", "program": "dft", "known_error": "In our tests on 11 semiconductors with no atom heavier than tellurium, r²SCAN's split-off energies were typically 5% under the measured ones (in Carrier and Wei, arXiv:cond-mat/0403409), while its gaps are usually too narrow, and its spin splittings have had only one test against measurement (Sakano et al., arXiv:1205.3005)."}, "notes": ["The bands, and so the gap, were made self-consistent with spin–orbit coupling, with no atom moved.", "The crystal has an inversion, which with time reversal keeps every level twofold, so no band's spins are split.", "Coordinates of k are in the reciprocal axes of the conventional cell."], "caution": "The crystal's structure or ground state is in some doubt; see the notes after the results.", "structure": {"cell": {"a": 5.689, "b": 8.522, "c": 9.671, "alpha": 68.67, "beta": 73.46, "gamma": 76.16}, "sites": [["C", "2i", 0.0215, 0.2138, 0.1802], ["C", "2i", 0.0544, 0.229, 0.0254], ["C", "2i", 0.1589, 0.2924, 0.2227], ["C", "2i", 0.2247, 0.3238, 0.9195], ["C", "2i", 0.2986, 0.7816, 0.3633], ["C", "2i", 0.3332, 0.3948, 0.1127], ["C", "2i", 0.3686, 0.4135, 0.9544], ["C", "2i", 0.4672, 0.4812, 0.1545], ["H", "2i", 0.0563, 0.8327, 0.0076], ["H", "2i", 0.1154, 0.8611, 0.7364], ["H", "2i", 0.1362, 0.2799, 0.341], ["H", "2i", 0.4424, 0.4633, 0.2742], ["O", "2i", 0.2518, 0.347, 0.763], ["O", "2i", 0.2861, 0.2396, 0.5589], ["O", "2i", 0.3501, 0.0327, 0.8109], ["S", "2i", 0.369, 0.1942, 0.6961], ["F", "2i", 0.1792, 0.8914, 0.4377], ["F", "2i", 0.2088, 0.8149, 0.2411], ["F", "2i", 0.2705, 0.6244, 0.4546]], "relaxed_in": "r²SCAN+rVV10", "starting_structure": "a measured one from the Crystallography Open Database"}, "values": {"r²SCAN_gap_without_the_coupling_eV": 1.97, "r²SCAN_gap_with_the_coupling_eV": 1.97, "valence_top_at": "near k = (0.5, 0.54, 0.37)", "conduction_bottom_at": "zone-boundary point k = (0.5, 0, 0.5)", "valence_spin_splitting_meV": 0, "valence_spin_splitting_coefficient_α_eV_Å": 0, "conduction_spin_splitting_meV": 0, "conduction_spin_splitting_coefficient_α_eV_Å": 0}, "ground_state": {"method": "r²SCAN+rVV10", "program": "dft", "energy_above_hull_meV_per_atom": 304, "magnetic_order": "none"}, "notes_on_the_results": {"notes": ["Without the coupling, neither edge is a threefold level that lies clear of the other bands, so no split-off energy is given.", "The remaining notes are on the crystal's structure and ground state.", "In our tests on crystals of molecules, so narrow a gap in r²SCAN+rVV10 was typically 25 to 40% narrower than HSE06's, which may itself be too narrow."]}, "run_times": {"this_property": ["r²SCAN single point, 2 runs (38 atoms): 7 s (24 k-points) and 12 s (112 k-points) on 16 vCPUs (AMD EPYC).", "r²SCAN single point with band energies, 2 runs (38 atoms, 24 k-points): 14 s (bands at 69 k-points) and 18 s (bands at 115 k-points) on 16 vCPUs (AMD EPYC).", "r²SCAN+SOC single point with band energies (38 atoms, 24 k-points, with a search for the band edges over many further k-points): 28 s on 16 vCPUs (AMD EPYC).", "Together these used 21 vCPU-minutes."]}}